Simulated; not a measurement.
{"material": "amorphous SiO₂/largely crystalline HfO₂ with an oxide layer of 50% La and 50% Mo", "family": "dipole layers between amorphous silica and largely crystalline hafnia", "design": {"dopant": "La", "codopant": "Mo", "share": 50}, "added_cations_1e14_per_cm2": {"La": 3.63, "Mo": 3.63}, "method": "Learned potentials made this structure. NEP89 quenched the two films, and PET-MAD relaxed them, and then, with every mass set to 25 u, melted the middle of the stack at 5000 K, held it at 3200 K for 4.5 ps, cooled it to 1400 K in 9 ps and then to 100 K, and relaxed it. r²SCAN at 500 eV (PAW, Γ point, dipole correction) then relaxed it for up to 12 steps, towards 0.12 eV/Å. Atoms tagged 0 stayed where the potentials put them, and those tagged 2 moved as one body. The undoped stacks' and crystalline oxides' values were calculated beforehand in the DFT code, with the same PAW files. A threshold shift is the vacuum step of a blank, which is the same stack with a layer of HfO₂, less this stack's.", "check_against_measurements": "This method missed its check: for six elements, differences between mean shifts were 0.32 V off, where 0.25 was allowed and predicting no change gives 0.44. That supports a large change's direction, and not its size. The other quantities are unchecked. No measured shift was compared for Mo.", "limits": "There is no silicon channel, gate metal or fixed charge, and the layer was put at the interface by hand. The potentials have no explicit long-range electrostatics. PET-MAD's energies favour large dipoles more than r²SCAN's do, so it probably exaggerates differences between layers. The slab's free faces can set its gap. The melt's height is fixed by an assumed volume for each oxide, which the added thickness mostly repeats.", "note": "This is one small glass. Its step scatters from glass to glass by 0.6 to 1.2 V, depending on the layer, so only the mean of many is a prediction. A state's shares are as the DFT code divides it among the atoms, and another division would give other shares.", "zero_of_the_shifts": "The blank only adds HfO₂ to HfO₂, which should shift nothing, yet its vacuum step lies 0.26 ± 0.05 V from that of the stack with no layer, for an unknown cause. So the zero of these shifts is unsure by about that much, and those from the blank were mostly more negative than the measured ones.", "threshold_shift_of_all_cells_V": {"mean": -0.446, "standard_error": 0.066, "cells": 127, "mean_from_the_stack_with_no_layer": -0.179}, "r2SCAN": {"vacuum_step_hafnia_less_silica_eV": -1.447, "slab_gap_eV": 2.74, "highest_filled_state_shares": {"Si": 0.0, "O": 0.94, "Hf": 0.05, "Mo": 0.01, "La": 0.0}, "lowest_empty_state_shares": {"Si": 0.0, "O": 0.35, "Hf": 0.04, "Mo": 0.6, "La": 0.01}, "threshold_shift_V": -0.158, "largest_force_left_eV_per_angstrom": 0.094, "dopants": {"La": {"effective_coordination_number": 5.49, "oxygen_bond_angstrom": 2.457, "share_of_its_oxygens_on_Si": 0.15, "share_of_its_oxygens_on_Hf": 0.65}, "Mo": {"effective_coordination_number": 4.16, "oxygen_bond_angstrom": 1.796, "share_of_its_oxygens_on_Si": 0.33, "share_of_its_oxygens_on_Hf": 0.33}}, "Si_O_Si_bridges": 43, "oxygens_on_one_Si": 11, "O_O_bonds": 0}, "structure_from_the_learned_potentials": {"cell_angstrom": [10.5, 10.5, 31.0], "elements": "Si Si O O Si O O Si O Si Si Si O O O O Si Si O O O O Si O O O O O Si O Si O O O O O Si O Si O Si O O O O O O O O O Si O Si Si Si Si O Si O O O O O Si Si O O O O O O Si O Hf O Hf O O O O O O O O O Hf O Hf Hf O O O O O O Hf Hf O Hf Hf O O O O O O Hf Hf O Hf Hf Hf O O Hf O Hf O O Hf O Hf O O Hf Hf O Hf O O O O O O Hf O O O O Hf O Hf O O O O Mo Mo O O Mo O O La O O La La O O O O O O O O O O La Mo", "tags": "01100001000110100010110101011010010101101011100000010111000111101101010122212111112121121221121211112112222111212221222222221211222111221122111111111111111111111111111111", "positions_angstrom": [[4.136, 7.156, 6.693], [7.647, 0.464, 11.971], [7.882, 1.948, 11.275], [8.192, 3.64, 9.011], [0.783, 10.255, 6.345], [3.46, 0.611, 9.377], [5.888, 6.121, 8.912], [3.889, 6.389, 11.942], [10.328, 5.417, 8.29], [1.398, 2.364, 6.839], [1.23, 7.497, 6.264], [4.724, 5.928, 14.769], [8.434, 9.624, 11.371], [1.045, 3.868, 6.415], [2.54, 2.812, 10.372], [9.166, 0.664, 9.21], [3.33, 0.616, 7.77], [4.938, 7.411, 9.308], [4.862, 6.344, 13.206], [4.761, 0.127, 7.23], [0.843, 1.661, 16.961], [8.072, 3.634, 19.676], [5.347, 4.935, 7.89], [3.389, 0.767, 11.902], [4.253, 4.158, 8.799], [4.764, 7.654, 15.37], [7.31, 9.97, 7.446], [1.265, 6.514, 10.287], [9.158, 8.185, 11.262], [4.71, 5.647, 6.574], [8.574, 3.232, 10.536], [0.608, 2.029, 8.22], [0.932, 1.259, 5.71], [1.058, 0.633, 10.467], [3.703, 7.352, 8.252], [3.73, 4.944, 11.268], [5.804, 9.42, 7.514], [5.028, 2.647, 11.01], [8.916, 5.546, 12.563], [8.168, 1.87, 7.065], [10.498, 1.512, 9.61], [9.794, 10.191, 6.941], [8.128, 0.599, 13.512], [6.053, 0.253, 11.718], [2.454, 6.9, 12.534], [0.265, 6.257, 5.821], [1.03, 7.616, 7.894], [5.348, 8.243, 6.446], [2.071, 10.156, 7.363], [5.714, 8.797, 9.018], [7.937, 3.423, 7.438], [10.133, 2.797, 10.504], [8.584, 0.428, 7.688], [2.575, 1.19, 10.584], [3.932, 3.656, 10.326], [1.002, 6.828, 11.863], [6.418, 3.913, 7.261], [10.377, 4.962, 6.728], [2.784, 7.264, 5.836], [4.462, 7.412, 10.838], [0.149, 8.244, 12.021], [8.368, 4.566, 11.387], [3.122, 5.876, 15.377], [0.256, 6.779, 9.059], [4.911, 1.366, 12.072], [8.364, 7.06, 12.156], [2.973, 2.084, 7.14], [9.494, 7.619, 9.75], [0.846, 8.879, 5.494], [0.061, 5.666, 12.469], [8.918, 4.305, 6.483], [1.225, 2.098, 15.474], [3.555, 0.363, 25.442], [10.175, 7.36, 23.978], [6.041, 2.111, 23.678], [3.82, 2.021, 21.418], [6.039, 5.61, 23.686], [4.862, 0.268, 21.87], [4.584, 3.876, 21.823], [2.224, 2.849, 20.572], [10.403, 9.302, 16.865], [6.919, 8.743, 20.67], [0.79, 9.109, 23.686], [4.149, 3.115, 16.903], [0.787, 5.611, 23.692], [6.75, 0.191, 16.419], [6.85, 0.213, 18.316], [2.262, 2.111, 25.07], [0.968, 1.242, 20.5], [8.803, 3.859, 25.447], [8.764, 2.116, 23.483], [4.476, 9.206, 19.796], [10.075, 0.439, 21.843], [3.517, 2.118, 23.486], [2.76, 8.301, 17.42], [10.174, 3.861, 23.975], [8.762, 5.474, 21.359], [2.307, 9.257, 14.883], [6.023, 0.079, 20.099], [6.03, 4.134, 20.219], [6.04, 9.11, 23.683], [5.907, 7.705, 18.019], [9.418, 9.369, 19.433], [3.515, 9.109, 23.49], [3.553, 3.86, 25.445], [8.761, 5.61, 23.49], [2.261, 5.609, 25.075], [3.26, 9.047, 21.378], [7.594, 0.606, 21.236], [8.759, 9.264, 21.274], [2.261, 9.109, 25.074], [8.608, 2.343, 21.307], [8.804, 0.363, 25.437], [8.802, 7.36, 25.448], [7.51, 9.109, 25.071], [9.567, 7.359, 21.747], [10.178, 0.361, 23.97], [6.362, 3.859, 25.496], [3.512, 5.61, 23.488], [7.512, 2.111, 25.067], [3.552, 7.36, 25.443], [4.928, 0.361, 23.972], [6.364, 0.362, 25.496], [1.112, 3.859, 25.502], [5.569, 7.348, 19.942], [7.51, 5.609, 25.073], [6.679, 4.805, 18.101], [6.901, 7.21, 16.474], [1.115, 0.362, 25.496], [1.112, 7.362, 25.506], [6.362, 7.361, 25.499], [4.637, 10.355, 16.252], [10.004, 3.844, 21.83], [5.332, 2.124, 20.008], [4.924, 3.86, 23.971], [8.764, 9.107, 23.488], [7.019, 6.032, 20.535], [2.409, 0.378, 21.582], [0.79, 2.112, 23.683], [4.925, 7.358, 23.972], [2.0, 7.697, 20.65], [10.01, 0.484, 17.939], [4.514, 7.41, 21.804], [9.111, 3.784, 16.992], [8.53, 4.897, 13.956], [8.603, 6.513, 17.29], [3.559, 8.91, 16.001], [8.458, 4.859, 18.184], [1.386, 5.618, 17.639], [7.453, 8.939, 15.645], [1.446, 5.47, 15.916], [9.725, 1.76, 19.583], [1.231, 10.489, 19.063], [8.494, 2.755, 14.732], [7.275, 3.813, 21.86], [6.302, 2.086, 15.764], [2.772, 5.467, 21.199], [0.56, 7.905, 18.664], [2.778, 1.881, 15.013], [0.155, 1.46, 14.446], [4.528, 4.184, 14.455], [9.665, 5.624, 19.479], [6.14, 5.677, 15.5], [0.417, 6.685, 15.306], [5.081, 1.766, 13.591], [4.551, 5.543, 19.776], [8.684, 0.826, 16.321], [0.982, 3.78, 15.338], [9.837, 9.691, 14.745], [4.503, 2.629, 15.311]]}, "structure_after_r2SCAN": {"cell_angstrom": [10.5, 10.5, 31.0], "elements": "Si Si O O Si O O Si O Si Si Si O O O O Si Si O O O O Si O O O O O Si O Si O O O O O Si O Si O Si O O O O O O O O O Si O Si Si Si Si O Si O O O O O Si Si O O O O O O Si O Hf O Hf O O O O O O O O O Hf O Hf Hf O O O O O O Hf Hf O Hf Hf O O O O O O Hf Hf O Hf Hf Hf O O Hf O Hf O O Hf O Hf O O Hf Hf O Hf O O O O O O Hf O O O O Hf O Hf O O O O Mo Mo O O Mo O O La O O La La O O O O O O O O O O La Mo", "tags": "01100001000110100010110101011010010101101011100000010111000111101101010122212111112121121221121211112112222111212221222222221211222111221122111111111111111111111111111111", "positions_angstrom": [[4.136, 7.156, 6.693], [7.703, 0.52, 12.022], [7.858, 1.946, 11.217], [8.192, 3.64, 9.011], [0.783, 10.255, 6.345], [3.46, 0.611, 9.377], [5.888, 6.121, 8.912], [3.92, 6.405, 11.961], [10.328, 5.417, 8.29], [1.398, 2.364, 6.839], [1.23, 7.497, 6.264], [4.79, 6.175, 14.802], [8.484, 9.678, 11.41], [1.045, 3.868, 6.415], [2.579, 2.834, 10.402], [9.166, 0.664, 9.21], [3.33, 0.616, 7.77], [4.938, 7.411, 9.308], [4.894, 6.522, 13.222], [4.761, 0.127, 7.23], [0.938, 2.13, 16.978], [8.32, 4.207, 19.803], [5.347, 4.935, 7.89], [3.434, 0.787, 11.913], [4.253, 4.158, 8.799], [4.855, 7.978, 15.352], [7.31, 9.97, 7.446], [1.278, 6.499, 10.27], [9.189, 8.236, 11.242], [4.71, 5.647, 6.574], [8.569, 3.238, 10.536], [0.608, 2.029, 8.22], [0.932, 1.259, 5.71], [1.077, 0.665, 10.487], [3.703, 7.352, 8.252], [3.869, 4.933, 11.324], [5.804, 9.42, 7.514], [5.078, 2.622, 10.967], [8.883, 5.617, 12.528], [8.168, 1.87, 7.065], [10.502, 1.516, 9.615], [9.794, 10.191, 6.941], [8.274, 0.752, 13.516], [6.096, 0.276, 11.878], [2.447, 6.827, 12.534], [0.265, 6.257, 5.821], [1.03, 7.616, 7.894], [5.348, 8.243, 6.446], [2.071, 10.156, 7.363], [5.714, 8.797, 9.018], [7.937, 3.423, 7.438], [10.129, 2.804, 10.509], [8.584, 0.428, 7.688], [2.605, 1.21, 10.6], [3.981, 3.663, 10.34], [1.002, 6.815, 11.841], [6.418, 3.913, 7.261], [10.377, 4.962, 6.728], [2.784, 7.264, 5.836], [4.432, 7.424, 10.826], [0.178, 8.244, 11.995], [8.335, 4.536, 11.441], [3.191, 6.2, 15.398], [0.256, 6.779, 9.059], [4.945, 1.413, 12.104], [8.345, 7.104, 12.065], [2.973, 2.084, 7.14], [9.52, 7.665, 9.727], [0.846, 8.879, 5.494], [0.026, 5.666, 12.413], [8.918, 4.305, 6.483], [1.314, 2.47, 15.465], [3.746, 0.871, 25.497], [10.366, 7.869, 24.033], [6.232, 2.62, 23.733], [4.01, 2.532, 21.467], [6.23, 6.119, 23.74], [5.04, 0.773, 21.926], [4.783, 4.383, 21.883], [2.424, 3.391, 20.627], [10.623, 9.71, 16.943], [7.125, 9.249, 20.708], [0.98, 9.617, 23.741], [4.346, 3.173, 16.964], [0.978, 6.12, 23.746], [6.898, 0.492, 16.46], [6.977, 0.659, 18.355], [2.453, 2.62, 25.125], [1.154, 1.775, 20.519], [8.994, 4.368, 25.502], [8.955, 2.625, 23.537], [4.672, 9.709, 19.857], [10.276, 0.959, 21.888], [3.708, 2.626, 23.541], [2.948, 8.713, 17.449], [10.365, 4.369, 24.03], [8.952, 5.955, 21.393], [2.394, 9.581, 14.905], [6.214, 0.587, 20.16], [6.238, 4.641, 20.291], [6.23, 9.618, 23.738], [6.072, 8.153, 18.056], [9.621, 9.842, 19.49], [3.706, 9.617, 23.544], [3.744, 4.369, 25.499], [8.952, 6.118, 23.545], [2.452, 6.118, 25.13], [3.453, 9.559, 21.432], [7.788, 1.103, 21.291], [8.955, 9.763, 21.332], [2.452, 9.618, 25.128], [8.806, 2.837, 21.374], [8.994, 0.872, 25.492], [8.993, 7.869, 25.503], [7.701, 9.618, 25.126], [9.757, 7.86, 21.791], [10.369, 0.87, 24.024], [6.553, 4.368, 25.551], [3.703, 6.118, 23.543], [7.703, 2.62, 25.122], [3.743, 7.868, 25.498], [5.118, 0.87, 24.027], [6.555, 0.871, 25.551], [1.303, 4.368, 25.557], [5.765, 7.854, 20.005], [7.701, 6.118, 25.128], [6.884, 5.252, 18.182], [6.975, 7.531, 16.504], [1.306, 0.87, 25.551], [1.303, 7.871, 25.561], [6.553, 7.87, 25.554], [4.776, 10.717, 16.188], [10.214, 4.343, 21.887], [5.539, 2.634, 20.078], [5.115, 4.369, 24.026], [8.955, 9.615, 23.543], [7.195, 6.543, 20.626], [2.596, 0.898, 21.596], [0.981, 2.621, 23.738], [5.116, 7.867, 24.027], [2.204, 8.182, 20.706], [10.171, 0.915, 17.991], [4.708, 7.924, 21.859], [9.256, 4.167, 17.056], [8.496, 5.112, 13.975], [8.761, 6.919, 17.223], [3.695, 9.265, 15.981], [8.67, 5.327, 18.198], [1.284, 6.106, 17.448], [7.584, 9.236, 15.684], [1.449, 5.87, 15.749], [9.885, 2.23, 19.615], [1.419, 11.018, 19.095], [8.618, 2.987, 14.739], [7.465, 4.302, 21.947], [6.478, 2.325, 15.672], [2.981, 5.96, 21.266], [0.746, 8.332, 18.738], [2.847, 2.197, 15.018], [0.262, 1.75, 14.473], [4.603, 4.425, 14.569], [9.848, 6.166, 19.49], [6.179, 5.976, 15.582], [0.473, 7.06, 14.996], [5.083, 1.959, 13.586], [4.747, 6.044, 19.824], [8.828, 1.117, 16.363], [1.037, 4.142, 15.236], [10.006, 9.951, 14.804], [4.616, 2.82, 15.325]]}, "run_times": ["melt and quench of 2 cells with the learned potential PET-MAD, 64 runs (170 atoms): 2,538 to 6,444 s each on 4 vCPUs (AMD EPYC, Intel Xeon).", "r²SCAN relaxation, 128 runs (170 atoms): 143 to 1,009 s each on 16 vCPUs (AMD EPYC, Intel Xeon).", "HSE06 single point, 4 runs (170 atoms): 505 to 1,265 s each on 16 vCPUs (AMD EPYC, Intel Xeon)."]}